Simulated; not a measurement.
{"guest": "Br", "face": "δ-Ni₂Si(100)", "about": "Br in place of Ni, from the face inwards. That bears on whether it gathers at the face of a growing film of Ni2Si, or is buried in it. The face was cut from the crystal with a = 5.02, b = 3.71, c = 7.04 Å, with Ni outermost.", "method": "Plane-wave PAW DFT in VASP 6.6.1, with its usual datasets at 450 eV. rev-vdW-DF2 made the structures, from the proposals of the learned potential PET-MAD. RPBE, BEEF-vdW and r²SCAN+rVV10 are single points on those, with all lengths scaled to each one's own lattice. The face is an ideal one, in a small cell with no other defect, and energies are electronic unless they say otherwise. The slab is Ni40Si20, 11.9 Å thick with its lowest 24 atoms held, in a cell of 0.52 nm² by 25.6 Å. Its k-mesh is 3×3 for structures and 4×5 shifted for energies, which are extrapolated from a Gaussian smearing of 0.2 eV, and have a dipole correction. The slab's runs have no spin, and each state was tested for a magnet from one start in rev-vdW-DF2. As the clean slab relaxed, an atom moved by 0.44 Å from the ideal cut. Against rev-vdW-DF2's, lengths are +1.2% in RPBE, +0.7% in BEEF-vdW, -0.9% in r²SCAN+rVV10. The guest is counted from HBr less ½ H2, in the gas, and the atom that it replaces from ferromagnetic solid Ni, which needn't be in equilibrium with this compound.", "search": "One Ni atom was replaced in each of 4 of its planes, which belong to 2 unlike sublattices. Energies are compared within each. At each site, PET-MAD relaxed 32 starts up to 1.5 Å off the site, and DFT the lowest one or two that stayed within 2.4 Å of it and left the other atoms on theirs. Any structure in which whole planes of the film had slid was set aside, even if lower, since these values are for the unfaulted film. The guest may be lower between the atoms, on top of the face, or where a neighbour has filled the site, none of which is sought here, and nor is any barrier.", "known_errors": ["Our check against measurements, mostly quoted ones, had only lone atoms in pure metals, with no halogen and only two on a lattice site. It added the interstitials' zero-point energies. For the deepest H's energy against the enthalpy of solution in the bulk, in 14 cases (H), rev-vdW-DF2 was off by a mean 0.11 eV (24% of their mean size), and by 21% in the changes between them, which met our mark. The first figure is 42% in RPBE, 52% in BEEF-vdW and 23% in r²SCAN+rVV10. For the face's state against the deepest, beside the enthalpy of segregation, in 15 cases (C, S, Si and H), rev-vdW-DF2 was off by a mean 0.29 eV (23% of their mean size), and by 56% in the changes between them, which missed our mark. The first figure is 25% in RPBE, 25% in BEEF-vdW and 30% in r²SCAN+rVV10. Those on a lattice site were off by 0.70 eV (50%) and 0.75 eV (79%), against measurements that we had marked beforehand as weak.", "In random samples, the differences between a case's states and tops moved by a mean 0.01 eV (1% of their mean size) and at most 0.10 eV, in 174 cases, with two more k-points each way in rev-vdW-DF2. Lone atoms' formation energies then moved by a mean 0.01 eV (1% of their mean size) and at most 0.14 eV, in 171 cases. The Bader charges' grid wasn't tested.", "Our DFT code, a second code with its own datasets, differed on the energies between states and tops by a mean 0.02 eV (1% of their mean size) and at most 0.14 eV, in 122 cases, and in r²SCAN+rVV10 by a mean 0.02 eV (1% of their mean size) and at most 0.15 eV, in 122 cases. It didn't repeat the formation energies.", "On lattice sites, a larger slab moved those differences in rev-vdW-DF2 by a mean 0.11 eV (13% of their mean size) and at most 0.53 eV, in 18 cases, and the formation energies by a mean 0.09 eV (5% of their mean size) and at most 0.59 eV, in 20 cases.", "Between the atoms, a larger slab moved those differences in rev-vdW-DF2 by a mean 0.08 eV (4% of their mean size) and at most 0.37 eV, in 9 cases, and the formation energies by a mean 0.05 eV (4% of their mean size) and at most 0.20 eV, in 9 cases.", "With three times the starts, on the same potential, 1 of 119 states and 1 of 15 tops were new or over 0.05 eV lower."], "sites": [{"site_under_the_outermost_atoms_Å": 0.0, "sublattice": "A", "outcome": "No minimum was found with the guest on that site. DFT's starts ended 4 with the guest over 2.4 Å from the site."}, {"site_under_the_outermost_atoms_Å": 0.7, "sublattice": "B", "outcome": "No minimum was found with the guest on that site. DFT's starts ended 2 with the guest over 2.4 Å from the site."}, {"site_under_the_outermost_atoms_Å": 3.8, "sublattice": "B", "the_guest_lies": "beside or over the vacancy, rather than in it", "formation_energy_eV": {"rev-vdW-DF2": 4.37, "RPBE": 5.03, "BEEF-vdW": 4.78, "r²SCAN+rVV10": 4.93, "range": "0.66 eV, 14% of their mean size", "signs": "agree"}, "in_rev-vdW-DF2": {"move_off_the_site_Å": 1.69, "height_over_the_clean_face's_outermost_atoms_Å": -2.1, "nearest_neighbours_Å": {"Ni": [2.3, 2.39, 2.39, 2.59, 2.59, 2.68], "Si": [2.68, 2.71, 2.74, 2.74]}, "bader_charge_e": -0.39, "largest_move_of_a_film_atom_Å": 1.16, "it_and_its_neighbours_Å": "Br 0.00 0.00 -2.10; Ni 2.02 1.07 -1.88; Ni 0.45 -2.34 -2.28; Ni -1.68 1.70 -2.28; Ni 1.66 -1.03 -0.40; Ni 0.09 1.95 -0.40; Si -0.43 -0.23 0.53; Ni -2.23 -1.18 -1.19; Si -1.93 -1.02 -3.70; Si 0.44 2.45 -3.24; Si 2.27 -1.02 -3.24"}}, {"site_under_the_outermost_atoms_Å": 4.4, "sublattice": "A", "the_guest_lies": "in the site", "formation_energy_eV": {"rev-vdW-DF2": 5.14, "RPBE": 5.73, "BEEF-vdW": 5.54, "r²SCAN+rVV10": 5.98, "range": "0.84 eV, 15% of their mean size", "signs": "agree"}, "in_rev-vdW-DF2": {"move_off_the_site_Å": 0.46, "height_over_the_clean_face's_outermost_atoms_Å": -3.99, "nearest_neighbours_Å": {"Ni": [2.4, 2.47, 2.47, 2.56, 2.75, 2.75], "Si": [2.69, 2.69, 2.74, 2.74, 2.78]}, "bader_charge_e": -0.35, "largest_move_of_a_film_atom_Å": 0.63, "it_and_its_neighbours_Å": "Br 0.00 0.00 -3.99; Ni -2.10 -1.10 -3.61; Ni 1.84 -1.10 -2.77; Ni 0.13 2.14 -2.77; Ni -0.52 -0.27 -1.50; Si -0.22 -2.37 -2.74; Si -2.08 1.16 -2.74; Si 1.63 -1.32 -5.74; Si -0.17 2.10 -5.74; Ni -0.41 -2.37 -5.33; Ni -2.19 1.00 -5.33; Si 2.34 1.23 -3.13"}}], "doubts": ["Some of these results are doubtful; see the notes after them."], "notes_on_the_results": {"doubts": ["The clean slab may be a magnet, as its test with spin gave no usable energy.", "The state at 4.4 Å isn't the lowest that was found. A structure with one of the film's atoms moved by over 1.5 Å lies 1.12 eV lower, in rev-vdW-DF2 on the structures' mesh, and such structures weren't sought for themselves."]}, "run_times": ["rev-vdW-DF2 single points on a crystal at several volumes in VASP, 2 runs (1 to 12 atoms): 356 to 1,033 s each on 16 vCPUs (AMD EPYC).", "RPBE single points on a crystal at several volumes in VASP, 2 runs (1 to 12 atoms): 41 to 621 s each on 16 vCPUs (AMD EPYC).", "BEEF-vdW single points on a crystal at several volumes in VASP, 2 runs (1 to 12 atoms): 380 to 1,097 s each on 16 vCPUs (AMD EPYC).", "r²SCAN+rVV10 single points on a crystal at several volumes in VASP, 2 runs (1 to 12 atoms): 106 to 1,146 s each on 16 vCPUs (AMD EPYC).", "a search with the learned potential PET-MAD, 5 runs (60 atoms): 59 to 122 s each on 16 vCPUs (AMD EPYC, Intel Xeon).", "rev-vdW-DF2 relaxation of a slab in VASP, with the learned potential PET-MAD choosing the steps, 13 runs (60 atoms): 497 to 2,662 s each on 16 vCPUs (AMD EPYC, Intel Xeon).", "rev-vdW-DF2 single point on a slab in VASP, with Bader's charges by critic2, 3 runs (60 atoms): 460 to 790 s each on 16 vCPUs (AMD EPYC).", "RPBE, BEEF-vdW and r²SCAN+rVV10 single points on a slab in VASP, 3 runs (60 atoms): 3,061 to 3,539 s each on 16 vCPUs (AMD EPYC, Intel Xeon).", "rev-vdW-DF2 test for spin in VASP, 3 runs (60 atoms): 2,331 to 5,848 s each on 16 vCPUs (AMD EPYC, Intel Xeon).", "rev-vdW-DF2 relaxation of a molecule, and its single points in four functionals, in VASP, 2 runs (2 atoms): 132 to 145 s each on 16 vCPUs (AMD EPYC)."]}